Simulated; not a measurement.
{"film": "amorphous In–Ga–Zn oxide (In:Ga:Zn = 2:1:2)", "defect": "one H in an oxygen vacancy", "method": "Plane-wave PAW DFT in VASP 6.6.1, with the potentials In_d, Ga_d_GW, Zn, O and H, at 450 eV, in a periodic amorphous cell of about 72 metal atoms, made self-consistent at the one k-point (¼, ¼, ¼). Each run begins with a rough one in PBEsol, which in a charged cell gives a BRMIX warning, as it starts from neutral atoms. Every run is a single point at a structure that r²SCAN relaxed in our DFT code, in a cell that a learned potential had quenched. A defect's structure is a minimum from a search about one site. It needn't be the lowest there, nor its charge the stable one. The cell has one defect for about 100 O, and a uniform background cancels any charge. Its O are matched to the perfect film's by the least movement, which also names any vacant site, and a distance from the defect is from the nearest of that site and its H. r²SCAN and LAK are meta-GGAs, and HSE06 is a screened hybrid. A quadrupole coupling, as NMR sees it, is C_Q = eQV_zz/h, where V_zz is the largest principal value in size of the electric field gradient at the nucleus, with the atoms at rest and no spin. η is that tensor's asymmetry, from 0 to 1, and near 1 the sign of C_Q means little. Q is 2.85783 for ²H, −25.58 for ¹⁷O, 772 for ¹¹⁵In, 107 for ⁷¹Ga and 122 for ⁶⁷Zn, in mb (Pyykkö, Mol. Phys. 116, 1328, 2018), the last good to 8%. The cores are frozen, so their polarisation is left out. The atoms described are any H, any hydroxyl's O, the nearest metal to any H on metal and, where electrons are trapped, the nearby metal or pair of metals whose spheres gain most s electrons in r²SCAN. Beside an H, those must also match the metals that hold the electrons in our DFT code. If that leaves no O or no metal, the most changed one is added, which is that within 4 Å whose 1s level the defect moves most, up or down. In, Ga and Zn count as bonded to O within 2.65, 2.35 and 2.5 Å, and to H within 2.45, 2.2 and 2.25, and H to O within 1.3.", "film's_making": "The film is modelled by 7 cubic, periodic and stoichiometric cells of 161 atoms, with no surface and no hydrogen of their own. A learned potential cooled each from a melt, at 10 K/ps from 1,900 to 700 K, at no pressure. 1 more of this film's cells was dropped for beginning to crystallise. r²SCAN relaxed the cells to zero pressure, though a cube keeps a shear stress of about 1 GPa, and aged them: it put a vacancy (neutral, and +2) or a proton at each O, or a hydride beside each metal atom, relaxed, undid that and relaxed again, and kept any form that was over 0.04 eV lower with no O–O or metal–metal bond. A wider search can still find lower ones. A sputtered or ALD film isn't made so, and its structure may differ.", "known_errors": "Against PySCF's r²SCAN with all electrons in 11 small molecules, the gradients at In, Ga and Zn were on average 10 to 12% too small with the usual potentials, and 2 to 4% with semicore ones, which free the next s and p shells. With either they were about 4% too small at O, and 3% too large at H. In four cells of amorphous InGaZnO₄, semicore potentials raised In's by 10%, Ga's by 9% and Zn's by 4%. No value here is corrected for that. In five defects' cells with the usual potentials, a cutoff of 600 eV or four k-points moved an element's in r²SCAN by under 1% on average. No larger cell was tried, and no second code has repeated a film.", "lab_check": "Against seven measured couplings of Zn, Ga and O in crystalline oxides and hydroxides, r²SCAN's median miss was 20%, which misses our bar of 15%, LAK's 20% and HSE06's 18%. r²SCAN's were 20 to 26% too small at three Ga, 43% at the one Zn, and up to 17% too large at three O. With semicore potentials, which we tried afterwards, its median miss was 18%. We found none at In or H, or in a film.", "series": "Quadrupole couplings: single H atoms in oxygen vacancies in amorphous In–Ga–Zn oxide (In:Ga:Zn = 2:1:2)", "cell": {"name": "cell 1, site 77", "atoms_with_no_defect": "In28 Ga14 Zn28 O91", "side_Å": 12.74, "film's_density_g/cm³": 6.03}, "charge": "−1", "hydrogen_is": "H on metal", "metals_about_the_vacant_site_in_the_perfect_film": "In3", "atoms_within_4_Å_of_the_defect_or_described_below,_by_their_numbers_in_this_cell,_xyz_in_Å": "the vacant site: 0.38 -0.99 0.19; H 160: 0.00 0.00 0.00; In 7: -1.05 0.13 1.38; In 13: 0.63 -2.96 -0.38; In 18: 2.50 -0.89 0.28; Ga 35: 0.91 1.64 -1.70; O 89: 2.39 1.05 -0.60; O 85: -1.17 -2.20 -1.68; O 152: -0.93 1.62 -2.11; O 82: 1.00 -0.12 -2.76; In 3: -1.11 -0.36 -2.71; O 143: -0.55 -1.48 3.06; O 149: 2.34 -0.36 2.46; O 70: -2.78 -0.99 0.86; O 126: -1.98 2.10 1.13; O 125: 0.69 3.11 -0.50; O 97: -0.22 1.26 3.00; O 150: -0.76 -4.22 0.50; Zn 61: -2.96 -1.78 -0.90; O 151: 3.44 -2.12 -1.28; Zn 46: 1.77 1.53 2.75; O 86: 1.07 -3.47 -2.63; In 26: 2.42 -1.63 -3.06; In 15: -1.22 3.72 -0.11; In 14: 1.41 -1.56 4.01", "about_this_form": ["Its H is bonded as at charge +1, and metals nearby trap the two further electrons. Except in Ga-rich films with no In, such forms nearly always lie over their site's form at +1 in HSE06, even with the Fermi level at the conduction edge."], "nuclei": [{"nucleus": "²H of atom 160", "is": "an H on metal", "neighbours_(and_how_many_O_each_metal_has)": "In at 1.74 Å (4 O); nearest O at 2.67 and 2.82 Å", "C_Q_MHz": {"r²SCAN": 0.061, "LAK": 0.064, "HSE06": 0.061}, "η": {"r²SCAN": 0.06, "LAK": 0.06, "HSE06": 0.06}}, {"nucleus": "¹⁷O of atom 125", "is": "the most changed O within 4 Å", "neighbours_(and_how_many_O_each_metal_has)": "Ga at 1.91 Å (5 O), In at 2.04 Å (5 O), In at 2.19 Å (6 O)", "from_the_defect_Å": 3.23, "in_the_perfect_film": "Ga at 1.88 Å (4 O), In at 2.08 Å (5 O), Ga at 2.09 Å (5 O), In at 2.56 Å (6 O)", "moved_from_there_Å": 0.65, "in_the_perfect_film_in_r²SCAN": {"C_Q_MHz": 4.16, "η": 0.31}, "C_Q_MHz": {"r²SCAN": 4.87, "LAK": 4.46, "HSE06": 5.15}, "η": {"r²SCAN": 0.82, "LAK": 0.84, "HSE06": 0.84}}, {"nucleus": "¹¹⁵In of atom 7", "is": "the nearest metal to an H on metal", "neighbours": "O at 2.12, 2.14, 2.20 and 2.38 Å; H at 1.74 Å; nearest metal Zn at 3.10 Å", "from_the_defect_Å": 1.74, "in_the_perfect_film": "O at 2.07, 2.08, 2.12, 2.28 and 2.32 Å; nearest metal Zn at 3.18 Å", "moved_from_there_Å": 0.2, "in_the_perfect_film_in_r²SCAN": {"C_Q_MHz": 249, "η": 0.65}, "C_Q_MHz": {"r²SCAN": 259, "LAK": 255, "HSE06": 272}, "η": {"r²SCAN": 0.85, "LAK": 0.84, "HSE06": 0.81}}, {"nucleus": "¹¹⁵In of atom 13", "is": "a metal with a share of the trapped electrons", "neighbours": "O at 2.08, 2.35, 2.35 and 2.48 Å; nearest metal In at 2.87 Å", "from_the_defect_Å": 2.06, "in_the_perfect_film": "O at 2.07, 2.16, 2.20, 2.26, 2.27 and 2.44 Å; nearest metal Zn at 3.04 Å", "moved_from_there_Å": 0.25, "s_electrons_gained_in_r²SCAN": 0.21, "in_the_perfect_film_in_r²SCAN": {"C_Q_MHz": -235, "η": 0.48}, "C_Q_MHz": {"r²SCAN": -395, "LAK": -405, "HSE06": -416}, "η": {"r²SCAN": 0.3, "LAK": 0.3, "HSE06": 0.3}}, {"nucleus": "¹¹⁵In of atom 18", "is": "a metal with a share of the trapped electrons", "neighbours": "O at 2.12, 2.17, 2.20 and 2.25 Å; nearest metal In at 2.87 Å", "from_the_defect_Å": 2.12, "in_the_perfect_film": "O at 2.09, 2.12, 2.12, 2.15 and 2.16 Å; nearest metal Zn at 3.00 Å", "moved_from_there_Å": 0.35, "s_electrons_gained_in_r²SCAN": 0.07, "in_the_perfect_film_in_r²SCAN": {"C_Q_MHz": -159, "η": 0.99}, "C_Q_MHz": {"r²SCAN": -193, "LAK": -205, "HSE06": -203}, "η": {"r²SCAN": 0.56, "LAK": 0.51, "HSE06": 0.54}}], "other_atoms_within_4_Å": {"columns": "the atom (and its neighbours), its distance from the defect in Å, C_Q in MHz in the perfect film in r²SCAN, the same here in r²SCAN, LAK and HSE06, and η here in r²SCAN", "rows": ["Ga 35 (5 O, was 4 O) 2.53 -17.3 15.7 15.9 16.1 0.54", "O 89 (In2GaZn) 2.67 2.96 -2.76 -2.57 -2.92 0.75", "O 85 (In2Zn2) 2.72 -1.60 1.67 1.61 1.76 0.45", "O 152 (InGaZn) 2.82 4.00 2.91 2.62 3.12 0.10", "O 82 (In2GaZn, was In2Zn) 2.94 -3.00 -3.25 -3.05 -3.43 0.83", "In 3 (5 O) 2.95 191 151 150 159 0.86", "O 143 (In3Zn) 3.06 2.04 1.79 1.61 1.96 0.36", "O 149 (In2Zn2) 3.06 -2.09 -1.75 -1.69 -1.92 0.49", "O 70 (InZn2) 3.07 4.54 3.80 3.45 4.05 0.53", "O 126 (In3Zn) 3.10 -2.91 -2.34 -2.21 -2.44 0.21", "O 97 (In2Zn2) 3.26 3.67 3.41 3.24 3.54 0.25", "O 150 (In2Ga) 3.44 4.06 4.41 4.04 4.66 0.48", "Zn 61 (4 O) 3.57 17.1 15.3 15.5 15.7 0.30", "O 151 (In4) 3.58 1.22 -2.71 -2.62 -2.84 0.50", "Zn 46 (4 O) 3.61 25.3 25.3 25.5 25.4 0.91", "O 86 (In2GaZn) 3.82 2.40 -2.56 -2.44 -2.66 0.89", "In 26 (6 O) 3.89 -278 267 265 279 0.42", "In 15 (5 O) 3.92 352 346 342 364 0.55", "In 14 (5 O) 4.00 -259 229 227 242 0.76"]}, "run_times": ["r²SCAN ground state, with core levels and field gradients, in VASP, 2 runs (161 atoms): 480 to 555 s each on 16 vCPUs (Intel Xeon).", "LAK ground state, with core levels and field gradients, in VASP (161 atoms): 778 s on 16 vCPUs (AMD EPYC).", "HSE06 ground state, with core levels and field gradients, in VASP (161 atoms): 2,646 s on 16 vCPUs (Intel Xeon)."]}